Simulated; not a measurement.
{"formula": "CaLaTi2O6", "space_group": "Pc", "property": "effective masses", "method": {"name": "r²SCAN+U without spin–orbit coupling or phonons, as the bare bands' conductivity masses, averaged over each edge's carriers at 300 K", "program": "The DFT code and BoltzTraP2 26.3.1", "known_error": "We have no test on magnets, whose masses depend strongly on the functional and the U."}, "notes": ["A carrier's mass is the harmonic mean over directions.", "The distance to the next band is the least at one k-point, among the states within 0.1 eV of the edge.", "A density-of-states mass is that of one band with both spins which would hold as many carriers.", "The moments are held in their order, which a real crystal may have lost at 300 K. Another order, even of nearly the same energy, can halve or double a heavy mass.", "These masses can depend strongly on the U, and with the same U two codes differed by a quarter in one of our tests. Real carriers in such a crystal may hop as small polarons, which are left out.", "Coordinates of k are in the reciprocal axes of the conventional cell.", "The remaining notes are on the crystal's structure and ground state.", "r²SCAN+U can choose the wrong magnetic order, or give one to a crystal that really has none.", "A U can give moments to a compound with one d electron that really has none, as it does the metal SrVO₃, and VO₂, whose ions really pair.", "With a U, an order of the d orbitals can distort a crystal far more than it really does."], "caution": "Some of these results are doubtful; see the notes after them.", "values": {"electron_mass_mₑ": 1.1, "electron_masses_by_direction_mₑ": {"along b": 0.81, "at 7° from a": 1.0, "at 7° from the normal to the ab plane": 1.9}, "electron_density_of_states_mass_mₑ": 0.73, "effective_density_of_conduction_states_at_300_K_per_cm3": 1.6e+19, "conduction_bottom_at": "Γ", "distance_to_the_next_conduction_band_of_its_spin_eV": 0.12, "distance_to_the_conduction_bottom_of_the_other_spin_eV": 0.3, "hole_mass_mₑ": 2.7, "hole_masses_by_direction_mₑ": {"at 14° from c": 1.5, "at 14° from the normal to the bc plane": 3.8, "along b": 5.2}, "hole_density_of_states_mass_mₑ": 4.2, "effective_density_of_valence_states_at_300_K_per_cm3": 2.2e+20, "valence_top_at": "zone-boundary point k = (0.5, 0, 0)", "distance_to_the_next_valence_band_of_its_spin_eV": 0.0, "distance_to_the_valence_top_of_the_other_spin_eV": "over 3"}, "structure": {"cell": {"a": 5.499, "b": 5.527, "c": 9.522, "beta": 124.73}, "sites": [["Ca", "2a", 0, 0.2049, 0], ["La", "2a", 0.486, 0.2846, 0.4988], ["Ti", "2a", 0.2418, 0.2485, 0.7501], ["Ti", "2a", 0.7395, 0.2521, 0.2486], ["O", "2a", 0.0725, 0.0338, 0.2879], ["O", "2a", 0.3991, 0.4657, 0.2066], ["O", "2a", 0.4877, 0.0342, 0.7102], ["O", "2a", 0.5664, 0.2641, 0.9936], ["O", "2a", 0.9254, 0.229, 0.5045], ["O", "2a", 0.9919, 0.458, 0.792]], "relaxed_in": "r²SCAN+U (U = 1.4 eV on Ti)", "starting_structure": "a guess, made by putting other elements into another crystal's structure, and relaxing or resizing it with learned potentials"}, "ground_state": {"method": "r²SCAN+U", "program": "dft", "energy_above_hull_meV_per_atom": 0, "magnetic_order": "ferromagnetic"}, "notes_on_the_results": {"notes": ["Holes, whose edge lies at the zone-boundary point k = (0.5, 0, 0): 1.54 mₑ at 14° from c, 3.84 at 14° from the normal to the bc plane and 5.16 along b, with a harmonic mean of 2.72. Their density-of-states mass, that of one band with both spins which would hold as many carriers as all their valleys do, is 4.23 mₑ. At the edge's own wavevector, the next band of its spin lies 0.10 eV lower. Among the states within 0.1 eV of the edge, that vertical distance falls to zero. The other spin's edge lies about 3.16 eV lower.", "The gap of these bands, 0.26 eV, is well under HSE06's, 0.93, but HSE06 can overstate the gaps of such compounds, so either may be the nearer.", "The real crystal may be a metal, without these band edges.", "The remaining notes are on the crystal's structure and ground state.", "The crystal's relaxation began in space group Pmn2_1 with 20 atoms in the primitive cell, and didn't keep that symmetry."]}, "run_times": {"this_property": ["r²SCAN+U single point with band energies, 6 runs (20 atoms, 392 k-points, spin-polarised): from 63 s (bands at 31 k-points) to 2.6 min (bands at 320 k-points) on 16 vCPUs (AMD EPYC), summing to 10 min.", "BoltzTraP2, band interpolation and Boltzmann transport (20 atoms, 9 bands, 626 irreducible k-points): 30 s on 4 vCPUs (AMD EPYC).", "Together these used 2.8 vCPU-hours."]}}